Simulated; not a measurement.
{"formula": "Ag3Sc3TiSe8", "space_group": "R-3m", "property": "band gap", "method": {"name": "HSE06, without phonons or spin–orbit coupling, but for the values that name the coupling", "program": "dft", "known_error": "In our tests on nine compounds of Cu with an early transition metal, HSE06 was usually too wide, by 0.3 eV on average, and in two such oxides of Ag it was within 0.25."}, "notes": ["The change that spin–orbit coupling makes to the gap is from HSE06 made self-consistent with it.", "Coordinates of k are in the reciprocal axes of the conventional cell."], "values": {"band_gap_eV": 1.16, "gap_type": "indirect", "valence_top_at": "zone-boundary point k = (0, 0, 1.5)", "conduction_bottom_at": "Γ", "least_direct_gap_eV": 1.24, "least_direct_gap_at": "zone-boundary point k = (0, 0, 1.5)", "band_gap_with_spin_orbit_eV": 1.01, "least_direct_gap_with_spin_orbit_eV": 1.09}, "structure": {"cell": {"a": 7.702, "c": 20.103}, "sites": [["Ag", "9d", 0.5, 0, 0.5], ["Sc", "9e", 0.5, 0, 0], ["Ti", "3a", 0, 0, 0], ["Se", "6c", 0, 0, 0.2562], ["Se", "18h", 0.1603, 0.8397, 0.074]], "relaxed_in": "r²SCAN", "starting_structure": "a calculated one from the Alexandria database"}, "ground_state": {"method": "r²SCAN", "program": "dft", "energy_above_hull_meV_per_atom": 48, "band_gap_eV": 0.55, "magnetic_order": "none"}, "run_times": {"this_property": ["HSE06 single point with band energies, 2 runs (15 atoms): 40 s (3×3×3 k-mesh, bands at 6 k-points) and 71 s (4×4×4 k-mesh, bands at 3 k-points) on 16 vCPUs (AMD EPYC).", "r²SCAN+SOC single point with band energies (15 atoms, 50 k-points, with a search for the band edges over many further k-points): 18 s on 16 vCPUs (AMD EPYC).", "HSE06+SOC single point with band energies (15 atoms, 3×3×3 k-mesh, bands at 1 k-point): 2.3 min on 32 vCPUs (AMD EPYC).", "Together these used 1.8 vCPU-hours."]}}